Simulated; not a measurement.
{"formula": "AuIn5Se8", "space_group": "P-42m", "property": "effective masses", "method": {"name": "r²SCAN+rVV10 without spin–orbit coupling or phonons, as the bare bands' conductivity masses, averaged over each edge's carriers at 300 K", "program": "The DFT code and BoltzTraP2 26.3.1"}, "notes": ["A carrier's mass is the harmonic mean over directions.", "The distance to the next band is the least at one k-point, among the states within 0.1 eV of the edge.", "Spin–orbit coupling on its heavy atoms can change the masses markedly.", "Spin–orbit coupling splits a degenerate valence top, and can make the holes' density-of-states mass lighter."], "caution": "Some of these results are doubtful; see the notes after them.", "structure": {"cell": {"a": 5.795, "c": 11.659}, "sites": [["Au", "1a", 0, 0, 0], ["In", "1b", 0.5, 0.5, 0.5], ["In", "4m", 0, 0.5, 0.2432], ["Se", "4n", 0.2246, 0.2246, 0.3875], ["Se", "4n", 0.2757, 0.2757, 0.8877]], "relaxed_in": "r²SCAN+rVV10", "starting_structure": "a calculated one, made by putting other elements into a structure from the Materials Project or the Crystallography Open Database and relaxing it with the learned potential PET-OMat"}, "values": {"electron_mass_mₑ": 0.11, "electron_masses_by_direction_mₑ": {"in the ab plane": 0.11, "along c": 0.12}, "electron_density_of_states_mass_mₑ": 0.1, "effective_density_of_conduction_states_at_300_K_per_cm3": 8.5e+17, "conduction_bottom_at": "Γ", "distance_to_the_next_conduction_band_eV": 1.22, "hole_mass_mₑ": 1.5, "hole_masses_by_direction_mₑ": {"in the ab plane": 1.0, "along c": 20}, "hole_density_of_states_mass_mₑ": 5.4, "effective_density_of_valence_states_at_300_K_per_cm3": 3.1e+20, "valence_top_at": "A", "distance_to_the_next_valence_band_eV": 0.0}, "ground_state": {"method": "r²SCAN+rVV10", "program": "dft", "energy_above_hull_meV_per_atom": 26, "magnetic_order": "none"}, "notes_on_the_results": {"notes": ["Two bands meet at the valence top.", "The gap of these bands, 0.41 eV, is well under HSE06's with spin–orbit coupling, 0.89, so a light band's mass is probably too light.", "The remaining notes are on the crystal's structure and ground state.", "In r²SCAN+rVV10, a gap as narrow as this crystal's is often half the real one, or less."], "on_the_method": {"known_error": "These bands' gap is far from HSE06's, which our tests don't cover, and a light band's mass can then be off by a factor of two or more."}}, "run_times": {"this_property": ["r²SCAN+rVV10 single point with band energies, 6 runs (14 atoms, 64 k-points): from 17 s (bands at 24 k-points) to 72 s (bands at 247 k-points) on 16 vCPUs (AMD EPYC), summing to 5.0 min.", "r²SCAN+rVV10 single point with band energies (14 atoms, 64 k-points, bands at 1 k-point): 18 s on 4 vCPUs (AMD EPYC).", "BoltzTraP2, band interpolation and Boltzmann transport (14 atoms, 4 bands, 606 irreducible k-points): 12 s on 4 vCPUs (AMD EPYC).", "Together these used 82 vCPU-minutes."]}}